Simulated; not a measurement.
{"formula": "Hf2RuAl3", "space_group": "R-3m", "property": "plasma frequency and Fermi velocity", "method": {"name": "r²SCAN", "program": "The DFT code and BoltzTraP2 26.3.1", "known_error": "In our tests on 28 metals, its plasma frequencies missed the measured ones by 13% in the median and were mostly too high, most of all in the magnets Fe and FeSn, at 1.7 and 2.6 times the measured."}, "notes": ["BoltzTraP2 interpolated the bands from 580 irreducible k-points. The sums over the Fermi surface are at 300 K, without spin–orbit coupling. The plasma frequency is Drude's, unscreened. All electrons are taken to have one mean free path λ, which isn't calculated. Correlations that make electrons heavier are left out."], "values": {"plasma_frequency_eV": 4.01, "rms_fermi_velocity_1e5_m_per_s": 3.79, "resistivity_times_mean_free_path_1e-16_ohm_m2": 12.3, "lowest_plasma_frequency_eV": 3.81, "highest_plasma_frequency_eV": 4.37, "resistivity_times_mean_free_path_along_best_axis_1e-16_ohm_m2": 10.4, "resistivity_times_mean_free_path_along_worst_axis_1e-16_ohm_m2": 13.5}, "structure": {"cell": {"a": 5.222, "c": 12.698}, "sites": [["Hf", "6c", 0, 0, 0.3715], ["Ru", "3a", 0, 0, 0], ["Al", "9d", 0.5, 0, 0.5]], "relaxed_in": "r²SCAN", "starting_structure": "a calculated one from the Alexandria database"}, "ground_state": {"method": "r²SCAN", "program": "dft", "energy_above_hull_meV_per_atom": 19, "magnetic_order": "none"}, "notes_on_the_results": {"notes": ["The plasma frequency is 3.81 eV in the ab plane and 4.37 along c, with a root mean square of 4.01. On their own k-mesh, these sums have 0.71 states per eV and atom at the Fermi level.", "The resistivity times λ is 13.5 × 10⁻¹⁶ Ω m² in the ab plane and 10.4 along c, with a harmonic mean of 12.3.", "The remaining notes are on the crystal's structure and ground state.", "The crystal lies 19 meV per atom above another structure of this formula, one from Alexandria in space group P6_3/mmc."]}, "run_times": {"this_property": ["r²SCAN single point with band energies, 4 runs (6 atoms, 432 k-points): from 11 s (bands at 85 k-points) to 30 s (bands at 320 k-points) on 4 vCPUs (Intel Xeon), summing to 93 s.", "r²SCAN single point with band energies (6 atoms, 432 k-points, bands at 580 k-points): 6 s on 16 vCPUs (AMD EPYC).", "BoltzTraP2, band interpolation and Boltzmann transport, 3 runs (6 atoms, 4 bands): from 3 s (85 irreducible k-points) to 6 s (580 irreducible k-points) on 4 vCPUs (AMD EPYC), summing to 13 s.", "Together these used 8.7 vCPU-minutes."]}}